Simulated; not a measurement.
{"formula": "K2PtCl6", "space_group": "Fm-3m", "property": "point defect", "of": {"defect": "Cl vacancy"}, "method": {"name": "r²SCAN+rVV10 supercell at one k-point, searched from several starting structures in PBEsol, corrected for its size, and set against HSE06's band edges", "program": "VASP 6.6.1, with our DFT code for the band edges and the permittivity, and pydefect 0.10.1 for the correction", "known_error": "Seven anion vacancies' levels were 0.6 eV from measured ones on average; formation energies were 0.5 eV off for Schottky and Frenkel pairs, nearly all in halides, and a like calculation of neutral oxygen vacancies was 0.8 eV off."}, "notes": ["Charges from +1 to −1 were calculated, in a supercell of 54 atoms whose images lie 11.8 Å apart. There, at one mean-value k-point, away from Γ, VASP relaxed five defect structures with PBEsol, and then, with r²SCAN+rVV10, the best at each charge that the defect held. A relaxation stops, often at its first step in the second functional, once it is predicted to gain under 4 meV more in the first or 8 meV in the second, and that gain is counted. One that runs out of steps may have up to 50 meV left. The size correction (after Kumagai and Oba) uses a static permittivity of 6.7.", "The remaining notes are on the crystal's structure and ground state.", "In our tests on compounds of Rh, Ir, Pd, Pt or Au with oxygen or a halogen, the gap in r²SCAN+rVV10 was typically 30 to 50% narrower than HSE06's, which may itself be too wide.", "With spin–orbit coupling a gap in r²SCAN+rVV10 is usually too narrow, so it needn't be nearer the real one than the gap without."], "caution": "Some of these results are doubtful; see the notes after them.", "structure": {"cell": {"a": 9.661}, "sites": [["K", "8c", 0.25, 0.25, 0.25], ["Pt", "4a", 0, 0, 0], ["Cl", "24e", 0.2407, 0, 0]], "relaxed_in": "r²SCAN+rVV10", "starting_structure": "a measured one from the Crystallography Open Database"}, "values": {"host_band_gap_eV": 3.07, "stable_charges": [1, 0, -1], "transition_levels": [{"charges": "+1/0", "above_valence_band_eV": 1.16, "below_conduction_band_eV": 1.91}, {"charges": "0/-1", "above_valence_band_eV": 2.84, "below_conduction_band_eV": 0.23}], "formation_energy_with_fermi_level_at_valence_band_top_eV": {"+1": -0.33, "0": 0.82, "-1": 3.66}, "formation_energy_with_fermi_level_in_mid_gap_eV": 0.82, "growth_for_these_energies": {"chemical_potentials_from_elements_at_0_K_eV": {"Cl": -1.13}, "in_equilibrium_with": ["elemental Pt", "solid KCl from the Materials Project"]}, "unpaired_electrons": {"+1": 0, "0": 1, "-1": 0}, "capture_of_a_carrier": {"charge_before": 1, "captures": "electron", "zero_phonon_line_eV": 1.91, "relaxation_energy_eV": 0.74, "mean_phonon_energy_meV": 34, "huang_rhys_factor": 22.0, "classical_barrier_to_nonradiative_capture_eV": 0.46, "emission_peak_if_radiative_eV": 1.17, "emission_width_at_300_K_eV": 0.49}}, "ground_state": {"method": "r²SCAN+rVV10", "program": "our DFT code", "energy_above_hull_meV_per_atom": 0, "magnetic_order": "none"}, "notes_on_the_results": {"notes": ["Aligned by the mean electrostatic potential, HSE06's valence-band top lies 0.73 eV below r²SCAN+rVV10's, and its conduction-band bottom 0.40 eV above r²SCAN+rVV10's, whose gap is 1.93 eV with the supercell's settings. These values leave out spin–orbit coupling, which narrows the ground state's gap by 0.13 eV. Unless it is said below, a deep level stays put while those edges move, so its depth changes by that edge's shift.", "At a charge of +1, its nearest Pt (at first 2.33 Å away) moves by under 0.05 Å on average. At a charge of 0, with one unpaired electron and 91% of the atoms' spin on one Pt and one Cl, its nearest Pt (at first 2.33 Å away) moves about 0.1 Å inwards. At a charge of −1, its nearest Pt (at first 2.33 Å away) moves about 0.35 Å inwards.", "By these energies the crystal can't form from Cl₂ at 1000 K and 1 bar (−1.20 eV for Cl), so the growth that needs the least of that gas is taken, whether or not it is the best.", "At a charge of +1 the defect can capture an electron from the conduction-band bottom, which frees 1.91 eV. The atoms then move, by 4.2 amu^½ Å in mass-weighted distance, and give 0.74 eV to phonons, so the emission peaks at 1.17 eV. Of that relaxation, 0.26 eV is the correction for the cell's size, mostly for the ions' polarisation beyond it. The motion and its forces are only those within the cell. By the forces that set off that motion, the phonons' mean energy is 34 meV, and so the Huang–Rhys factor is 22. That makes the band 0.37 eV wide at half its height in the cold, and 0.49 eV at 300 K. The two states' parabolas cross 0.46 eV up, which is the classical barrier to capture without light. Any error in HSE06's gap passes into these energies. Stiff modes rule the phonons' mean energy, so the Huang–Rhys factor is a lower bound. The electron is taken from its band's edge, though by this method it first traps itself in this crystal, by 0.26 eV, which would lower the zero-phonon line by as much. In our tests in GaN, this method's emission peaks were 0.15 to 0.9 eV too low.", "With the Fermi level less than 0.33 eV above the valence-band top its energy is below zero, so it would form until it had pushed the Fermi level back.", "The level (0/−1) lies inside r²SCAN's own conduction band, and would leave the gap if it moved with that edge to HSE06's. By this method, the last electron at a charge of −1 is bound hardly more deeply, if at all, than one that traps itself in the perfect crystal, which gains 0.26 eV with its self-interaction avoided. So it may belong or pass to the host, and that charge may not be stable. In such a compound of Pt, HSE06's gap may be too wide as well as too narrow, and the levels' depths err with it. The edges' error also passes into the formation energies of charged states, and of those with a shallow or localised carrier.", "The remaining notes are on the crystal's structure and ground state.", "An estimate puts this formula's other structure higher. It rests on a stored DFT result in our DFT code's r²SCAN, shifted by a fit to the scale of our DFT code's r²SCAN+rVV10. Only the shift depends on a structure that a learned potential relaxed."]}, "run_times": {"this_property": ["Our DFT code, r²SCAN single point, 2 runs (9 atoms): 4 s (4×4×4 k-mesh) and 6 s (6×6×6 k-mesh) on 4 vCPUs (AMD EPYC).", "Our DFT code, r²SCAN single point with band energies, 2 runs (9 atoms, 4×4×4 k-mesh): 5 s (bands at 20 k-points) and 6 s (bands at 3 k-points) on 4 vCPUs (AMD EPYC).", "Our DFT code, HSE06 single point (9 atoms, 4×4×4 k-mesh): 14 s on 16 vCPUs (Intel Xeon).", "Our DFT code, r²SCAN single point with band energies (9 atoms, 5×5×5 k-mesh, bands at 4 k-points): 5 s on 4 vCPUs (Intel Xeon).", "Our DFT code, r²SCAN DFPT Γ-point phonons, permittivity and Born charges with their ground state (9 atoms, 4×4×4 k-mesh, further k-points of its own for the field's response): 19 s on 16 vCPUs (Intel Xeon).", "pydefect, finite-size charge corrections, 5 runs: 1 to 2 s each on 4 vCPUs (AMD EPYC), summing to 8 s.", "Its runs, timed or not, include those on the perfect crystal, and any on an element, but not those behind its hull of competing phases."]}}